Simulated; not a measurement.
{"formula": "PaHICl", "space_group": "R3m", "property": "one free layer's structure and bands, and the energy to peel it off the crystal", "method": {"name": "r²SCAN+rVV10", "program": "dft", "known_error": "Layers with moments or a Hubbard U are all but untested against measurement, and in our tests of r²SCAN+rVV10 on others its exfoliation energies lay within the wide scatter of measurements for three crystals and 35% under the one measurement for a fourth, and of gapless layers only graphene has been compared, whose work function it put 0.3 eV too low."}, "notes": ["The layer is polar, so its work functions are for its lower face and then its upper one, by the heights in its structure.", "The layer's values leave out spin–orbit coupling.", "The free layer keeps the order of spins that it has within the crystal, and no other was tried.", "Without a Hubbard U, r²SCAN can turn an insulating oxide or halide with moments into a metal, so the real layer may have a gap.", "With f moments and little or no gap, the free layer can settle with other f orbitals filled than the crystal has, which isn't checked directly, and which probably made an exfoliation energy about 75% too large in one test.", "The shortest contact between the crystal's layers is I–Cl.", "The layer was relaxed with about 14 Å of vacuum between its images, keeping its symmetry, and wasn't tested for distortions or unstable vibrations. Its cell is converged to about 0.3% by its stress, with any steps made between relaxations in fixed cells.", "The space group and the ground state are the bulk crystal's, as are the sizes of the errors in the later notes, though their warnings about the method hold for the layer too.", "The remaining notes are on the crystal's structure and ground state.", "Few compounds of Pa have been made, so a missing competing phase is likelier than usual.", "A partly filled 5f shell has several states in r²SCAN, and a calculation can end in one that is up to 0.1 eV per atom above the lowest, with another gap and another ranking of the magnetic orders. In our tests, r²SCAN's volumes for metals with moments on uranium, plutonium or americium ran from 6% too small to 15% too large.", "The ground state's moments on protactinium are the spins alone, without the orbital moments that spin–orbit coupling brings. The real moments on protactinium, and their order, may be quite different, and in many such metals they vanish.", "DFT can miss strong correlation in the 5f bands of protactinium, so the real states at the Fermi level may be quite different.", "Without a U, r²SCAN+rVV10 can turn an insulating oxide or halide with moments into a metal.", "r²SCAN+rVV10 can give a metal moments that are too large, or that the real one lacks, and can choose the wrong order."], "caution": "The crystal's structure or ground state is in some doubt; see the notes after the results.", "structure": {"free_layer": {"layer_group_in_its_standard_setting": "p3m1", "cell": {"a": 3.899, "b": 3.899, "gamma": 120.0}, "columns": ["element", "x", "y", "height_Å", "moment_within_its_sphere_μB"], "atoms": [["Pa", 0.3333, 0.6667, -0.215, 1.19], ["H", 0.6667, 0.3333, -0.168, 0.03], ["I", 0.0, 0.0, 2.053, -0.01], ["Cl", 0.0, 0.0, -2.053, 0.01]], "relaxed_in": "r²SCAN+rVV10"}, "bulk_crystal": {"cell": {"a": 3.899, "c": 21.9}, "sites": [["Pa", "3a", 0, 0, 0], ["H", "3a", 0, 0, 0.3353], ["I", "3a", 0, 0, 0.7699], ["Cl", "3a", 0, 0, 0.5827]], "relaxed_in": "r²SCAN+rVV10", "starting_structure": "a calculated one from the Alexandria database"}}, "values": {"exfoliation_energy_meV_per_Å2": 15.2, "exfoliation_energy_meV_per_atom": 50, "layer_band_gap_eV": 0.0, "layer_gap_of_one_spin_eV": 3.63, "layer_work_function_eV": [3.72, 3.48], "layer_step_in_vacuum_level_eV": 0.24, "layer_magnetic_order": "ferromagnetic", "layer_net_moment_μB_per_formula_unit": 2.0, "layer_thickness_between_outermost_nuclei_Å": 4.11, "layer_strain_when_freed_percent": 0.0, "layer_spacing_in_the_crystal_Å": 7.3, "shortest_contact_between_layers_Å": 3.91}, "ground_state": {"method": "r²SCAN+rVV10", "program": "dft", "energy_above_hull_meV_per_atom": 11, "magnetic_order": "ferromagnetic", "kind_of_order_is_decided_in_this_method": false}, "notes_on_the_results": {"notes": ["The layer's bands touch or nearly do, so in this method any gap is under 0.05 eV.", "Those are one spin's bands, and the other spin has a gap.", "The remaining notes are on the crystal's structure and ground state.", "The magnetic order is undecided, since the lowest states are too close to rank with confidence."]}, "run_times": {"this_property": ["r²SCAN+rVV10 single point, 4 runs (4 atoms, 1,764 k-points, spin-polarised): 17 to 49 s each on 16 vCPUs (Intel Xeon), summing to 2.2 min.", "r²SCAN+rVV10 single point, 2 runs (4 atoms, 196 k-points, spin-polarised, cell with vacuum): 13 to 20 s each on 4 vCPUs.", "r²SCAN+rVV10 relaxation in a fixed cell, 3 runs (4 atoms, spin-polarised): from 11 s (196 k-points, cell with vacuum, 5 steps) to 35 s (1,764 k-points, 2 steps) on 16 vCPUs (Intel Xeon), summing to 59 s.", "r²SCAN+rVV10 single point with band energies, 2 runs (4 atoms, 196 k-points, spin-polarised, cell with vacuum): 17 s (bands at 115 k-points) and 63 s (bands at 338 k-points) on 16 vCPUs (Intel Xeon).", "r²SCAN+rVV10 single point with band energies, 2 runs (4 atoms, 196 k-points, spin-polarised, cell with vacuum): 11 s (bands at 6 k-points) and 14 s (bands at 2 k-points) on 4 vCPUs (AMD EPYC).", "Together these used 76 vCPU-minutes."]}}